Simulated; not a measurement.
{"formula": "Pu2SeS2", "space_group": "Immm", "property": "magnetic ground state among collinear orders", "method": {"name": "r²SCAN+rVV10", "program": "dft", "known_error": "On compounds of Ce, Yb and the actinides in our tests, it told rightly whether a magnet has a net moment or is an antiferromagnet in 29 of 41, and gave moments to 30 of 43 that have no magnetic order."}, "notes": ["The moments are spins alone, and a site's is that within a sphere whose radius is about 0.4 of its atom's shortest bond.", "The values with spin–orbit coupling rest on a further run, with no atom moved and the spins started along c. All the others leave it out. A small change in an actinide's spin doesn't show that the coupling matters little.", "A partly filled 5f shell has several states in r²SCAN, and a calculation can end in one that is up to 0.1 eV per atom above the lowest, with another gap and another ranking of the magnetic orders.", "The moments on plutonium are the spins alone, without the orbital moment, which opposes the spin and is usually as large or larger. The real moments on plutonium, and their order, may be quite different, or they may vanish. With five 5f electrons plutonium's real moment is about 1 μB at most, and with six it is zero, so a larger spin here doesn't mean a larger real moment.", "r²SCAN puts the filled 5f levels of plutonium too high and the empty ones too low, so the real gap may be much wider than r²SCAN's.", "With spin–orbit coupling a gap in r²SCAN+rVV10 is usually too narrow, so it needn't be nearer the real one than the gap without."], "caution": "Some of these results are doubtful; see the notes after them.", "values": {"magnetic_order": "antiferromagnetic", "kind_of_order_is_decided_in_this_method": false, "net_moment_μB_per_formula_unit": 0.0, "site_moments_μB": {"Pu": [4.71, -4.71]}, "with_spin_orbit": {"sizes_of_spin_moments_μB": {"Pu": 4.52}}, "without_it_on_the_same_k_points": {"sizes_of_spin_moments_μB": {"Pu": 4.71}}}, "structure": {"cell": {"a": 4.153, "b": 5.454, "c": 13.13}, "sites": [["Pu", "4i", 0, 0, 0.1576], ["Se", "2b", 0, 0.5, 0.5], ["S", "4j", 0.5, 0, 0.2978]], "relaxed_in": "r²SCAN+rVV10", "starting_structure": "a calculated one from the Alexandria database"}, "ground_state": {"method": "r²SCAN+rVV10", "program": "dft", "energy_above_hull_meV_per_atom": 105}, "notes_on_the_results": {"notes": ["The lowest orders lie so close that the rougher and the final runs rank them differently, so the kind of order isn't decided.", "By their coarse meshes of k-points, the list's energies can be several meV off.", "Spins are parallel out to 4.14 Å, and opposed in all of the Pu–Pu pairs at 4.15 Å and in half at 4.20 Å. The spins form alternating (110) layers, 3.3 Å apart. The pairs that Se or S bridges at over 140° are Pu–S–Pu at 5.45 Å (156°), all opposed; and Pu–Se–Pu at 5.86 Å (180°), all opposed.", "This is the lowest state found from 11 collinear starts. The list's distances and energies, per Pu, are from rougher runs with fewer k-points, on the structure relaxed from parallel spins. With the two compared states relaxed and with the full k-points, this state lies 1.2 meV per Pu below parallel spins. The order that is lowest in the list was relaxed too, and ended clearly higher. The list leaves out further states, from +22 up. In the list, the state at 0 is a metal.", "In its magnetic order, a distortion strains the crystal by up to 0.3%, which is averaged out in the structure that is given."]}}